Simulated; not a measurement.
{"formula": "RbZnVCl6", "space_group": "C2", "property": "effective masses", "method": {"name": "r²SCAN+U+rVV10 without spin–orbit coupling or phonons, as the bare bands' conductivity masses, averaged over each edge's carriers at 300 K", "program": "The DFT code and BoltzTraP2 26.3.1"}, "notes": ["A carrier's mass is the harmonic mean over directions.", "The distance to the next band is the least at one k-point, among the states within 0.1 eV of the edge.", "The masses are averaged over magnetic domains.", "The moments are held in their order, which a real crystal may have lost at 300 K. Another order, even of nearly the same energy, can halve or double a heavy mass.", "Values are capped at 50 mₑ. A heavier mass is only rough, and the interpolation's noise can make it far too light.", "These masses can depend strongly on the U, and with the same U two codes differed by a quarter in one of our tests. Real carriers in such a crystal may hop as small polarons, which are left out.", "The remaining notes are on the crystal's structure and ground state.", "In our tests on five chlorides and bromides, the gap in r²SCAN with a U was up to 1.5 eV too narrow.", "r²SCAN+U+rVV10 can choose the wrong magnetic order, or give one to a crystal that really has none.", "With a U, an order of the d orbitals can distort a crystal far more than it really does."], "caution": "Some of these results are doubtful; see the notes after them.", "values": {"electron_mass_mₑ": 27, "electron_masses_by_direction_mₑ": {"along b": 15, "at 15° from the normal to the bc plane": 27, "at 15° from c": "over 50"}, "electron_density_of_states_mass_mₑ": 11, "effective_density_of_conduction_states_at_300_K_per_cm3": 9e+20, "distance_to_the_next_conduction_band_of_its_spin_eV": 1.19, "hole_mass_mₑ": 20, "hole_masses_by_direction_mₑ": {"along b": 9.6, "at 5° from a": 26, "at 5° from the normal to the ab plane": "over 50"}, "hole_density_of_states_mass_mₑ": 13, "effective_density_of_valence_states_at_300_K_per_cm3": 1.2e+21, "distance_to_the_next_valence_band_of_its_spin_eV": 0.04}, "structure": {"cell": {"a": 6.299, "b": 10.841, "c": 7.246, "beta": 90.65}, "sites": [["Rb", "2a", 0, 0, 0], ["Zn", "2b", 0, 0.3314, 0.5], ["V", "2b", 0, 0.6674, 0.5], ["Cl", "4c", 0.1245, 0.5019, 0.6931], ["Cl", "4c", 0.1793, 0.8114, 0.6918], ["Cl", "4c", 0.189, 0.181, 0.6889]], "relaxed_in": "r²SCAN+U+rVV10 (U = 1 eV on V)", "starting_structure": "a calculated one from the Alexandria database"}, "ground_state": {"method": "r²SCAN+U+rVV10", "program": "dft", "energy_above_hull_meV_per_atom": 34, "magnetic_order": "antiferromagnetic"}, "notes_on_the_results": {"notes": ["Electrons: 15.2 mₑ along b, 27.1 at 15° from the normal to the bc plane and 120 at 15° from c, with a harmonic mean of 27.1. Their density-of-states mass, with all bands and valleys, is 10.9 mₑ. At the edge's own wavevector, the next band of its spin lies 1.19 eV higher. Among the states within 0.1 eV of the edge, that vertical distance is no smaller.", "Holes: 9.59 mₑ along b, 26.1 at 5° from a and 130 at 5° from the normal to the ab plane, with a harmonic mean of 20.0. Their density-of-states mass, with all bands and valleys, is 13.2 mₑ. At the edge's own wavevector, the next band of its spin lies 0.14 eV lower. Among the states within 0.1 eV of the edge, that vertical distance falls to about 0.04 eV.", "The gap of these bands, 1.60 eV, is well under HSE06's, 3.03, but HSE06 can overstate the gaps of such compounds, so either may be the nearer.", "The magnetic cell is twice as large as the crystal's primitive cell. That folds the bands, so the next band can be the same one, brought from another wavevector.", "The remaining notes are on the crystal's structure and ground state.", "The crystal's relaxation began in space group P312 with 9 atoms in the primitive cell, and didn't keep that symmetry."], "on_the_method": {"known_error": "We have no test on magnets or on bands as narrow as its electrons' and holes', whose masses depend strongly on the functional and the U, and whose real carriers often hop as small polarons."}}, "run_times": {"this_property": ["r²SCAN+U+rVV10 single point with band energies, 4 runs (18 atoms, 90 k-points, spin-polarised): from 50 s (bands at 62 k-points) to 3.8 min (bands at 320 k-points) on 16 vCPUs (Intel Xeon), summing to 9.2 min.", "BoltzTraP2, band interpolation and Boltzmann transport (18 atoms, 6 bands, 328 irreducible k-points): 3 s on 4 vCPUs (Intel Xeon).", "Together these used 2.4 vCPU-hours."]}}